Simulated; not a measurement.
{"formula": "ZrGe0.5Si1.5", "space_group": "Cmcm", "property": "random alloy", "of": {"alloy": "Zr(Ge1-xSix)2", "x": 0.75}, "method": {"name": "r²SCAN on a special quasirandom cell of 60 atoms, at 0 K and without the entropy of mixing", "program": "The DFT code, and icet 4.0 for the arrangement", "known_error": "We have no test on such alloys, and in our tests on eight alloys of two metals, the mixing energy missed the measured or fitted one by 17 meV per atom on average, and by 48 in Cu–Au."}, "notes": ["Neither end member was found to have moments, and the cell was calculated without spin.", "Ge is spread evenly over 2 kinds of site, though real atoms may prefer one.", "The formation energy is relative to ω-Zr (lower in r²SCAN than its usual form), diamond Si and diamond Ge."], "structure": {"cell": {"a": 3.719, "b": 14.971, "c": 3.69}, "sites": [["Zr", "4c", 0, 0.1061, 0.25], [{"Ge": 0.25, "Si": 0.75}, "4c", 0, 0.4469, 0.25], [{"Ge": 0.25, "Si": 0.75}, "4c", 0, 0.7497, 0.25]], "relaxed_in": "r²SCAN", "starting_structure": "one between the relaxed ZrGe2 and ZrSi2, both begun in the structure of ZrGe2, which is a measured one from the Crystallography Open Database"}, "values": {"mixing_energy_meV_per_atom": 8.3, "interaction_parameter_eV_per_shared_site": 0.066, "formation_energy_eV_per_atom": -0.641, "density_g_per_cm3": 5.49, "volume_Å3_per_atom": 17.12, "volume_above_vegards_law_percent": 0.0}, "ground_state": {"method": "r²SCAN", "program": "dft", "energy_above_hull_meV_per_atom": 14}, "notes_on_the_results": {"notes": ["Among measured and predicted phases the hull is of ZrSi2 (Cmcm), ZrSi (Cmcm) and Ge, and lies 6 meV per atom below the end members in this structure, from which the mixing energy is taken.", "The mixing energy takes the end members on the cell's own k-points, and would be 8.1 meV per atom with them on their usual meshes. In our tests on small cells of metals, the k-points left errors of up to 4 meV per atom in the mixing energy.", "The structure is the supercell's average, in ZrGe2's symmetry, and the atoms lie up to 0.06 Å from its sites. A learned potential took the relaxation's first steps, and DFT finished it."]}, "run_times": {"this_property": ["r²SCAN single point, 5 runs (6 atoms): from 6 s (270 k-points, light settings) to 12 s (800 k-points) on 4 vCPUs (AMD EPYC), summing to 43 s.", "r²SCAN relaxation (6 atoms, 360 k-points, 6 steps): 14 s on 4 vCPUs (AMD EPYC).", "r²SCAN single point with band energies, 2 runs (6 atoms, 432 k-points): 8 s (bands at 302 k-points) and 11 s (bands at 1,074 k-points) on 16 vCPUs (AMD EPYC).", "r²SCAN single point with band energies, 2 runs (6 atoms, 432 k-points): 6 s (bands at 24 k-points) and 6 s (bands at 18 k-points) on 4 vCPUs (AMD EPYC).", "The learned potential PET-MAD, first guess at the structure, which DFT may not use (6 atoms): 7 s on 4 vCPUs (AMD EPYC).", "r²SCAN single point, 5 runs (6 atoms): from 5 s to 10 s (both of those: 320 k-points, spin-polarised, light settings) on 4 vCPUs (Intel Xeon), summing to 36 s.", "r²SCAN single point, 3 runs: from 18 s (6 atoms, 1,200 k-points) to 2.6 min (60 atoms, 120 k-points) on 16 vCPUs (Intel Xeon), summing to 3.3 min.", "r²SCAN relaxation (6 atoms, 384 k-points, 5 steps): 15 s on 4 vCPUs (Intel Xeon).", "r²SCAN relaxation, 2 runs: 9 s (6 atoms, 896 k-points, 5 steps) and 91 s (60 atoms, 48 k-points, 4 steps) on 16 vCPUs (Intel Xeon).", "r²SCAN single point with band energies (6 atoms, 448 k-points, bands at 351 k-points): 6 s on 16 vCPUs (Intel Xeon).", "The learned potential PET-MAD, relaxations of the shaken end members, with the choice of their supercell (60 atoms): 24 s on 4 vCPUs (AMD EPYC).", "icet and the learned potential PET-MAD, search for a special quasirandom structure, and its relaxation to start DFT from (60 atoms): 30 s on 4 vCPUs (AMD EPYC).", "Together these used 98 vCPU-minutes.", "Its runs, timed or not, include those on its pure end members."]}}